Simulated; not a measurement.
{"formula": "InTe", "space_group": "Fm-3m", "property": "relaxed structure and ground state", "method": {"name": "r²SCAN", "program": "dft", "spin_orbit_shift_from": {"band gap": "r²SCAN+SOC", "formation energy": "r²SCAN+SOC"}, "in_general": "The crystal is relaxed with density functional theory in a plane-wave PAW code, using r²SCAN, a meta-GGA functional, with spin. DFT starts from a learned potential's guess (PET-MAD or PET-OMat) where that lies near the starting structure, and from the starting structure too where the guess goes far. A few collinear magnetic orders are tried wherever a moment survives, and the relaxation keeps the starting symmetry unless such an order lowers it. All this is at 0 K, for perfectly ordered crystals, without zero-point energy, spin–orbit coupling, a Hubbard U or long-range dispersion forces."}, "values": {"volume_Å3_per_atom": 30.23, "density_g_per_cm3": 6.66, "formation_energy_eV_per_atom": -0.389, "cohesive_energy_eV_per_atom": 2.72, "band_gap_eV": 0.0, "formation_energy_with_spin_orbit_eV_per_atom": -0.384, "band_gap_with_spin_orbit_eV": 0.0, "magnetic_order": "none"}, "structure": {"cell": {"a": 6.23}, "sites": [["In", "4a", 0, 0, 0], ["Te", "4b", 0.5, 0.5, 0.5]], "relaxed_in": "r²SCAN", "starting_structure": "a measured one from the Crystallography Open Database", "before_relaxation": {"space_group": "Fm-3m", "cell": {"a": 6.16}, "sites": [["In", "4a", 0, 0, 0], ["Te", "4b", 0.5, 0.5, 0.5]]}}, "measured": ["Measured at an unlisted temperature: a = 6.160 Å (Science 147, 1569, 1965; COD 1539306). That crystal was made under high pressure. The relaxed volume is 3.5% larger."], "notes_on_the_results": {"notes": ["Relaxed InTe: space group Fm-3m, 2 atoms in the primitive cell, 30.23 Å³ per atom, 6.66 g/cm³", "Neighbours: In has 6 Te at 3.12 Å [InTe₆ octahedron]. Te has 6 In at 3.12 Å.", "Formation energy: −0.389 eV per atom, from tetragonal In (space group I4/mmm) and trigonal Te (space group P3_121).", "Magnetism: no moments survive from a start with parallel spins. The first, coarse run had moments, which died in the relaxation.", "Band gap (r²SCAN): none, so it is a metal. The density of states at the Fermi level, averaged over about 0.1 eV, is 0.46 per eV per atom.", "In r²SCAN it is a metal with spin–orbit coupling and without it. The coupling raises the density of states at the Fermi level by 0.01 per eV per atom, to 0.47.", "In r²SCAN the coupling raises the formation energy by 0.005 eV per atom, to −0.384."]}, "run_times": {"this_calculation": ["r²SCAN single point, 3 runs (2 atoms): from 3 s (5×5×5 k-mesh, spin-polarised) to 5 s (1,024 k-points, spin-polarised, light settings) on 4 vCPUs (AMD EPYC), summing to 12 s.", "r²SCAN relaxation, 3 runs (2 atoms, 4 steps): from 7 s to 10 s (both of those: 12×12×12 k-mesh, spin-polarised) on 4 vCPUs, summing to 24 s.", "r²SCAN single point with band energies (2 atoms, 9×9×9 k-mesh, bands at 132 k-points): 4 s on 4 vCPUs (AMD EPYC).", "r²SCAN single point with density of states (2 atoms, 13×13×13 k-mesh): 5 s on 4 vCPUs (AMD EPYC).", "r²SCAN+SOC single point with density of states (2 atoms, 13×13×13 k-mesh): 14 s on 4 vCPUs (Intel Xeon).", "Together these used 3.9 vCPU-minutes."]}}